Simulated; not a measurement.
{"formula": "Gd2YNiPt2Sn3", "space_group": "Amm2", "property": "Mössbauer parameters", "of": {"nucleus": "155Gd"}, "method": {"name": "r²SCAN", "program": "dft", "known_error": "In our tests its isomer shifts missed 17 measured ones by 0.02 mm/s on average, of a range of 0.7."}, "notes": ["The parameters are for atoms at rest. Velocities are for the γ ray of 86.5 keV. The coupling is eQVzz, for the ground level's tabulated quadrupole moment Q of +1270 mb (Stone, IAEA, INDC(NDS)-0833, 2021).", "The isomer shift is against a source in SmPd₃, from the density at the nucleus by a straight line that is fitted to the measured shifts of 17 sites. Thirteen of those sites are in closely related silicides, and none is in an oxide. In our tests on three metals, Vzz was 0.4 to 1.6 times the measured one.", "Spin–orbit coupling is left out, which can move the gradients at and beside Gd, Pt and Sn. In our tests it moved some heavy elements' by next to nothing, and Bi's in Bi₂Se₃ by over half.", "The gradients are those of the magnetic state, whose order, uneven filling of the orbitals or slight distortion can give a site a gradient or an asymmetry that the structure's symmetry forbids.", "The remaining notes are on the crystal's structure and ground state.", "r²SCAN can choose the wrong magnetic order in a metal."], "caution": "The crystal's structure or ground state is in some doubt; see the notes after the results.", "values": {"sites": {"Gd": {"isomer_shift_mm_per_s": 0.39, "quadrupole_coupling_mm_per_s": 3.79, "Vzz_1e21_V_per_m2": 8.61, "asymmetry": 0.35, "Vzz_axis": "towards a neighbouring Ni"}}}, "structure": {"cell": {"a": 3.943, "b": 12.952, "c": 7.482}, "sites": [["Gd", "4d", 0, 0.2035, 0], ["Y", "2a", 0, 0, 0.3906], ["Ni", "2a", 0, 0, 0.7956], ["Pt", "4e", 0.5, 0.1658, 0.2967], ["Sn", "2b", 0.5, 0, 0.043], ["Sn", "4e", 0.5, 0.1229, 0.6728]], "relaxed_in": "r²SCAN", "starting_structure": "a calculated one from the Open Quantum Materials Database"}, "ground_state": {"method": "r²SCAN", "program": "dft", "energy_above_hull_meV_per_atom": 1, "magnetic_order": "antiferromagnetic", "kind_of_order_is_decided_in_this_method": false}, "notes_on_the_results": {"notes": ["No hyperfine field is given, since in our tests at Eu and Gd its contact part was 3 to 8 times the whole measured field.", "The remaining notes are on the crystal's structure and ground state.", "The magnetic order is undecided, since the lowest states are too close to rank with confidence."]}, "run_times": {"this_property": ["r²SCAN single point with electric field gradients, 2 runs (18 atoms, spin-polarised): 57 s (245 k-points) and 1.8 min (576 k-points) on 16 vCPUs (AMD EPYC)."]}}